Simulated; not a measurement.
{"formula": "Mg3(BO3)2", "space_group": "Pnnm", "property": "the electronic and static permittivities, Born charges and optical vibrations at Γ", "method": {"name": "the dielectric response, starting from the crystal as relaxed in HSE06", "program": "our DFT code", "run_in": "HSE06", "as_run": ["Our DFT code calculated the response to a field and the vibrations at Γ by perturbation theory in HSE06, for the relaxed crystal. The force constants come from a coarser k-mesh than usual, and are corrected by the change that r²SCAN shows between the two."], "by_quantity": ["birefringence: HSE06, of the electrons alone, at long wavelengths; in size", "refractive index: HSE06, of the electrons alone, at long wavelengths"], "in_general": "Perturbation theory gives the electronic permittivity and, except in most magnets, the Born charges. Where it can't take the ground state's functional, another stands in. Harmonic vibrations give the ions' part. Against measurements, r²SCAN's electronic permittivity was typically 5% off (HSE06's 2%), at worst 31% high or 66% low, and the top frequency 3%. Across 120 crystals, r²SCAN's static permittivity was typically 4% off below 20, and 21% above. Our DFT code gives the electrons' response and force constants. A repeat uses VASP. Our own scripts take slopes where runs give only forces or Berry phases, impose symmetry and sum rules, find the modes, and apply Gonze and Lee's formulas."}, "notes": ["Our DFT code calculated the response to a field and the vibrations at Γ by perturbation theory in HSE06, for the relaxed crystal. The force constants come from a coarser k-mesh than usual, and are corrected by the change that r²SCAN shows between the two."], "structure": {"cell": {"a": 4.495, "b": 5.393, "c": 8.418}, "sites": [["Mg", "2a", 0, 0, 0], ["Mg", "4f", 0, 0.5, 0.187], ["B", "4g", 0.4532, 0.2559, 0], ["O", "4g", 0.2518, 0.679, 0], ["O", "8h", 0.202, 0.7044, 0.3614]], "relaxed_in": "HSE06", "starting_structure": "a measured one from the Crystallography Open Database"}, "values": {"electronic_permittivity": 2.7, "static_permittivity": 7.3, "refractive_index": 1.645, "birefringence": 0.02, "lowest_optical_vibration_at_Γ_in_cm⁻¹": 153, "highest_vibration_at_Γ_without_the_longitudinal_shift_in_cm⁻¹": 1349, "highest_vibration_at_Γ_with_the_longitudinal_shift_in_cm⁻¹": 1441}, "notes_on_the_results": {"notes": ["Electronic permittivity ε∞, with the ions held: 2.75 along a, 2.68 along b and 2.68 along c, with a mean of 2.70. Well below the gap and above the vibrations, the mean gives a refractive index of 1.645, and the birefringence is 0.020.", "Born charges in e, as means over directions: Mg1 +2.01 (principal values +1.62, +2.14 and +2.27), Mg2 +2.14, B +2.11 (principal values +1.34, +2.32 and +2.67), O1 −1.80 (principal values −2.46, −1.66 and −1.29), O2 −1.72 (principal values −2.25, −1.51 and −1.41).", "Static permittivity, with the ions free and the cell held: 7.49 along a, 7.20 along b and 7.10 along c, with a mean of 7.27. Of the 4.56 that the ions add to the mean, 0.82 comes from the vibration at 333 cm⁻¹ (kinetic energy 71% Mg and 23% O), 0.72 from that at 364 cm⁻¹ (50% O and 49% Mg) and 0.53 from that at 425 cm⁻¹ (54% Mg and 44% O). The lowest vibration that adds 0.1 or more is at 153 cm⁻¹ (60% O, 27% Mg and 13% B), and adds 0.13. The polar vibrations' mean frequency, weighted by what each adds and taken over inverse squares, is 340 cm⁻¹.", "Optical vibrations at Γ, without the longitudinal shift, run from 153 to 1349 cm⁻¹, and number 63. The lowest one's kinetic energy is 60% O, 27% Mg and 13% B, and the highest one's 70% B and 29% O. With the field that a long polar wave brings, the highest frequency in any direction is 1441 cm⁻¹."]}, "run_times": {"this_calculation": ["Our DFT code, HSE06 DFPT Γ-point phonons with their ground state (22 atoms, 16 k-points): 2.5 min on 16 vCPUs (AMD EPYC).", "Our DFT code, r²SCAN DFPT Γ-point phonons with their ground state, 2 runs (22 atoms): 11 s (16 k-points) and 49 s (48 k-points) on 16 vCPUs.", "Our DFT code, HSE06 single point (22 atoms, 18 k-points): 7 s on 16 vCPUs (AMD EPYC).", "Our DFT code, HSE06 DFPT permittivity and Born charges with their ground state (22 atoms, 18 k-points): 2.3 min on 16 vCPUs (AMD EPYC).", "Together these used 95 vCPU-minutes."]}}